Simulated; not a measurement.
{"formula": "NiAl2O4", "space_group": "Imma", "property": "relaxed structure and formation energy", "method": {"name": "r²SCAN+U (U = 2.4 eV on Ni)", "program": "dft", "known_error": "On oxides and halides with a U in our tests, it missed measured formation enthalpies by 0.03 eV per atom and volumes by 1% on average. Its competing phases and elements may have used one too. Put on one zero, their energies agreed within 0.13 meV per atom in nine of ten, but about one magnetic run in fifty ended in another state."}, "notes": ["A learned potential took the relaxation's first steps, and DFT finished it. No distortion of lower symmetry was looked for, except any that an order of spins or orbitals brings, so the crystal may be unstable against one.", "The hull is built from a list of measured and predicted phases of these elements, in the same method. Most of those were relaxed by a learned potential and then loosely by DFT, which in a few left the potential's cell as it was.", "The energies of the metals with a U, and of O₂, F₂ and Cl₂, each have a shift that is fitted to measured formation enthalpies.", "A label such as Al1 counts that element's sites, in the structure's order.", "The formation energy is relative to Ni's fitted energy, fcc Al and O₂'s fitted energy.", "Its gap is called direct or indirect in the zone of the magnetic cell, which is twice as large as the crystal's primitive cell and folds its bands.", "In our tests on oxides of divalent Mn or Ni, the gap in r²SCAN with a U was mostly too narrow, by up to 1.8 eV.", "r²SCAN+U can choose the wrong magnetic order, or give one to a crystal that really has none.", "With a U, an order of the d orbitals can distort a crystal far more than it really does."], "caution": "Some of these results are doubtful; see the notes after them.", "structure": {"cell": {"a": 5.693, "b": 5.859, "c": 7.938}, "sites": [["Ni", "4e", 0, 0.25, 0.634], ["Al", "4a", 0, 0, 0], ["Al", "4c", 0.25, 0.25, 0.25], ["O", "8h", 0, 0.0357, 0.2382], ["O", "8i", 0.2213, 0.25, 0.0096]], "relaxed_in": "r²SCAN+U (U = 2.4 eV on Ni)", "before_relaxation": {"source": "a calculated one from the Materials Project", "space_group": "Fd-3m", "origin_choice": 2, "cell": {"a": 8.173}, "sites": [["Ni", "8a", 0.125, 0.125, 0.125], ["Al", "16d", 0.5, 0.5, 0.5], ["O", "32e", 0.2643, 0.2643, 0.2643]]}}, "values": {"formation_energy_eV_per_atom": -2.733, "energy_above_hull_meV_per_atom": 61, "band_gap_eV": 2.99, "gap_is_direct": true, "least_direct_gap_eV": 2.99, "density_g_per_cm3": 4.43, "volume_Å3_per_atom": 9.46, "magnetic_order": "antiferromagnetic", "kind_of_order_is_decided_in_this_method": true, "net_moment_μB_per_formula_unit": 0.0, "dimensions_of_bonding": 3, "is_polar": false, "nearest_neighbours_Å": {"Al–O": 1.9, "Ni–O": 1.95}, "neighbours": {"Ni": "4 O (2 at 1.95 and 2 at 1.96 Å) [NiO₄ tetrahedron, angles 108 to 118°]", "Al1": "6 O (2 at 1.90 and 4 at 1.93 Å) [AlO₆ octahedron, angles 81 to 99°]", "Al2": "6 O (4 at 1.90 and 2 at 1.92 Å) [AlO₆ octahedron, angles 83 to 97°]", "O1": "3 Al at 1.90 Å and 1 Ni at 1.96 Å", "O2": "3 Al (1 at 1.92 and 2 at 1.93 Å) and 1 Ni at 1.95 Å"}, "shortest_distances_of_other_pairs_Å": {"Al–Al": 2.85, "Ni–Al": 3.25, "Ni–Ni": 3.39}, "lowest_mixture_of_other_formulas": [{"formula": "Al2O3", "space_group": "R-3c", "share_of_atoms": 0.714, "formation_energy_eV_per_atom": -3.397, "structure_is_from": "the Materials Project"}, {"formula": "NiO", "space_group": "Fm-3m", "share_of_atoms": 0.286, "formation_energy_eV_per_atom": -1.234, "structure_is_from": "the Materials Project"}], "energy_above_that_mixture_meV_per_atom": 46}, "measured": ["Measured on NiAl2O4 (spinel, Fd-3m): density 4.45 g/cm³.", "Measured on NiAl2O4 (spinel, Fd-3m): density 4.52 g/cm³ (X-ray density).", "Measured on NiAl2O4 (cubic, Fd-3m): density 4.45 g/cm³ (theoretical density).", "Measured on NiAl2O4 (Fd-3m): formation enthalpy -1915.9 kJ/mol, or -2.8367 eV/atom (298 K).", "Measured on NiAl2O4 (Fd-3m): formation enthalpy -459.25 kcal/mol, or -2.845 eV/atom (298 K).", "Measured on NiAl2O4 (Fd-3m): formation enthalpy -1915.9 kJ/mol (298 K).", "Measured on NiAl2O4 (spinel, Fd-3m): optical gap 3.34 eV (ceramic, 298 K, UV-Vis absorption).", "Measured on NiAl2O4 (spinel, Fd-3m): optical gap 3.34 eV (ceramic, 298 K, direct-transition plot, UV-Vis absorption)."], "notes_on_the_results": {"notes": ["The crystal's relaxation began in space group Fd-3m with 14 atoms in the primitive cell, and didn't keep that symmetry.", "Through its 4 O, Ni shares corners with 12 Al. Through its 6 O, each Al shares edges with 6 Al, and corners with 6 Ni.", "The crystal lies 61 meV per atom above another structure of this formula, one from OQMD in space group P4_122. That structure has a formation energy of −2.794 eV per atom and 9.3 Å³ per atom, and is listed with 28 atoms in its primitive cell. On its own mesh of k-points, that structure's gap is 3.7 eV in r²SCAN+U (a full calculation may find another magnetic order, and a gap that differs by about 1 eV).", "Another structure of this formula, one from the Materials Project in space group C2/c, is level with the crystal, and has nearly the same volume.", "Occupations of the d shells' natural orbitals, out of 1 for each spin, with U = 2.4 eV on Ni: Ni, majority 1.00 × 3, 0.99 × 2 and minority 1.00 × 2, 0.99, 0.11 × 2.", "The electrons with a U may settle in several states, and this is the lowest that a search found in this cell. The orbitals with a U have less symmetry than the starting structure, and the atoms were free to follow."]}, "run_times": {"relaxation_and_ground_state": ["r²SCAN+U single point, 2 runs (14 atoms, 4×4×4 k-mesh, spin-polarised): 12 to 21 s each on 4 vCPUs (Intel Xeon).", "r²SCAN+U search for the lowest filling of the orbitals, 3 runs (spin-polarised, light settings): from 1.9 min (28 atoms, 12 k-points) to 3.9 min (14 atoms, 3×3×3 k-mesh) on 4 vCPUs, summing to 8.0 min.", "r²SCAN+U single point, 18 runs: from 6 s (14 atoms, 4×4×4 k-mesh, light settings) to 92 s (28 atoms, 150 k-points, spin-polarised) on 4 vCPUs, summing to 7.3 min.", "r²SCAN+U relaxation, 2 runs (14 atoms, 4×4×4 k-mesh, spin-polarised): 32 s (5 steps) and 2.1 min (16 steps) on 4 vCPUs (Intel Xeon).", "r²SCAN+U relaxation, 3 runs (14 atoms, spin-polarised): from 15 s (300 k-points, 2 steps) to 65 s (4×4×4 k-mesh, 17 steps) on 16 vCPUs, summing to 1.7 min.", "r²SCAN+U single point with band energies, 2 runs (28 atoms, 150 k-points, spin-polarised): 11 s (bands at 28 k-points) and 18 s (bands at 72 k-points) on 16 vCPUs (AMD EPYC).", "r²SCAN+U single point with band energies (28 atoms, 150 k-points, bands at 7 k-points, spin-polarised): 29 s on 4 vCPUs (AMD EPYC 9R45).", "Together these used 1.9 vCPU-hours."]}}